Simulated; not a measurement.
{"property": "core-level binding energies and their shifts (XPS)", "surface": "bare cubic TaN(100), distorted", "species": "SiH2(NHtBu)2 (bis(tert-butylamino)silane), adsorbed whole. Its Si is bonded to 1 N of the surface; 2 of its H are each bonded to 1 Ta of the surface; 2 of its N are each bonded to 1 Ta of the surface.", "series": ["Core levels after adsorption of the disubstituted silanes, SiH2X2, on bare cubic TaN(100), distorted, changing the group X"], "slab": "The slab was cut from the bulk crystal, with 3 atomic layers. The lowest is held at the bulk's places. The best arrangements from annealing with the learned potential PET-MAD-S were at most 0.01 eV lower in DFT. Here its cell has 48 Ta, 50 N, Si, 22 H and 8 C in all, on 1.54 nm², which makes 0.65 of the added species per nm². Real cubic TaN has vacancies. This perfect, thin slab distorts, which lifts one top N in four and lowers the energy by about 0.17 eV for each top Ta. That pattern is this cell's, not a measured one, and an adsorbate can change it. The clean face is metastable, as a rearranged form of a slab of 64 atoms lies about 0.9 eV lower in r²SCAN+rVV10.", "definition": "A binding energy is the energy that takes one electron out of that atom's core shell, with the other electrons relaxed and the nuclei held, as in the main line of an X-ray photoelectron spectrum (XPS). It counts from the Fermi level. For a shift from a gas, the clean face's work function is added. A shift is this line less the other, so that a positive one is a higher binding energy. Its initial-state part is the change in the depth of the shell's Kohn–Sham level without a hole, and its final-state part is the rest, which is negative where the hole is better screened. Satellites, multiplets and vibrations are left out.", "method": "Plane-wave PAW DFT in VASP 6.6.1, in r²SCAN, RPBE and PBEsol, all on that one structure, with a cutoff of 450 eV, real-space projectors, Gaussian smearing of 0.15 eV, a Γ-centred 3×3 mesh, and the Coulomb kernel cut off across the vacuum. The PAW files are Ta_pv, N_GW, Si_GW, H and C. Each energy is the difference of two self-consistent total energies, with and without the hole (ΔSCF). The hole is spherical and has no spin, and the rest of the core is frozen. The runs have no spin. The electron goes to the Fermi level. Our own classical correction, for a charge and its mirror image with the calculated dipole, takes out the repulsion of the hole's periodic images. Charges are Bader's, from critic2, and count the hole's own. They're only a rough guide to a shift, since a hole makes its atom's basin swell, and the border between two atoms of one element moves easily. So a species' gain of Bader electrons overstates what the hole draws from the slab, most of all where its atom is bonded to the surface. A bond here is a distance within about 0.4 Å of the sum of two covalent radii.", "scale": "The calculation gives only differences, so each functional is made to match one measured line of each element, which no shift depends on: Si 2p3/2 at 107.1 eV in SiH4 gas (our estimate from the 107.3 eV that Ozaki et al., 2016 give for Si 2p, which we take for the doublet's centre); N 1s at 405.52 eV in NH3 gas (as given by Jana and Herbert, 2023); C 1s at 290.84 eV in CH4 gas (as given by Wang and Chong, 2025); Ta 4f7/2 at 21.6 eV from the Fermi level in tantalum (as given by the X-Ray Data Booklet).", "known_errors": "Our lab check was on faces of metals, clean and with atoms or small molecules. r²SCAN missed 19 measured shifts of the substrate's own top atoms by 0.07 eV on average, or 20% of their mean size (RPBE by 0.06 eV and PBEsol by 0.06 eV), and by 0.1 at most, and had the right sign in 15 of the 15 of 0.2 eV or more. It missed 34 binding energies by 0.20 eV on average, or 0.05% (RPBE by 0.26 eV and PBEsol by 0.27 eV), and by 0.7 at most. In a change of those from one species or surface to another it missed by 0.29 eV, or 23% of the changes' mean size. That met our own marks. It had no case like this one, with such a species on this sort of substrate, so these values' errors may be larger. The scale of Ta is set in a metallic crystal, and carries over to other materials less well. On such scales r²SCAN's binding energies of gases were off from measurements by -0.1 to +0.1 eV for Sn, -1.2 to -0.3 eV for Ti, -1.1 to -0.3 eV for Cr, +0.3 to +0.4 eV for Fe and +0.2 to +0.9 eV for Co (at most 0.3%), and no other element was tested. A distance between such a line and another element's has that error too, and shifts between like compounds should be surer. On the molecules by which we chose the PAW files, r²SCAN's shifts differed on average from those of all-electron PySCF, whose whole core relaxes, by 0.18 eV for Si (7%; 6 molecules; 0.11 eV in the final-state part alone), 0.04 eV for N (1%; 8 molecules; 0.02 eV in the final-state part alone), 0.05 eV for C (1%; 10 molecules; 0.03 eV in the final-state part alone) and 0.19 eV for Ta (6%; 3 molecules; 0.07 eV in the final-state part alone). In tests on Al, Cu or Ru, a line moved by 0.02 eV on average and 0.07 at most with the holes twice as far apart, at the same coverage (6 holes, in PBEsol); by 0.01 eV on average and 0.02 at most with a finer k-mesh (6 holes, in PBEsol); by 0.04 eV on average and 0.14 at most with a cutoff of 600 eV and exact projectors (6 holes, in r²SCAN). At the top of a tall species the holes' distance moved one by 0.11 eV. No thicker slab of a metal was tested. No shift of a surface species from a free molecule was checked against measurements, and such a one also has the error of the face's vacuum level. The lines are for this coverage, and include the field of the species in the other cells. In three PBEsol tests outside metals, a quarter of the coverage moved a line by 0.14 to 0.37 eV, or 14 to 27% of the species' change to the vacuum level. A line also depends on its structure: bonds 0.02 Å shorter moved one molecule's Hf 4f by 0.22 eV.", "substrate": {"about": "Its own lines are of a hole in a supercell of 128 atoms of the bulk crystal, at the slab's calculated lattice. The scales' crystals have lattices of their own, so even a pure metal's line can differ a little from the one that sets its scale.", "doubt": "Ta's levels in the clean slab's middle lie 0.8 eV higher than the bulk's, from the Fermi level in r²SCAN. So the slab is probably too thin, or too distorted, and its lines and shifts may be off by as much.", "binding_energy_eV": {"Ta 4f7/2": {"r²SCAN": 24.02, "RPBE": 23.92, "PBEsol": 23.89}, "N 1s": {"r²SCAN": 398.42, "RPBE": 398.45, "PBEsol": 398.64}}, "clean_face's_work_function_eV": {"r²SCAN": 3.28, "RPBE": 3.18, "PBEsol": 3.49}, "work_function_with_the_species_in_r²SCAN_eV": 2.42}, "lines": [{"line": "Si 2p3/2", "atom": "Si1", "which_is": "Si in SiH2(NHtBu)2, bonded to 2 H and 2 N, and to N of the surface", "atoms_like_it_with_itself": 1, "bond_lengths_ang": {"H": [1.63, 1.65], "N": [1.8, 1.81], "surface N": [1.73]}, "height_over_the_clean_face's_outermost_heavy_atom_ang": 1.2, "binding_energy_eV": {"r²SCAN": 102.42, "RPBE": 102.28, "PBEsol": 102.2}, "shifts": [{"from": "free SiH2(NHtBu)2's Si bonded to 2 H and 2 N", "eV": {"r²SCAN": -0.57, "RPBE": -0.71, "PBEsol": -0.52}, "initial-state_part_in_r²SCAN_eV": 2.12, "final-state_part_in_r²SCAN_eV": -2.69}], "in_r²SCAN": {"bader_charge_without_and_with_the_hole_e": [2.92, 2.31], "species'_gain_of_bader_electrons_with_the_hole": 0.81, "correction_for_the_hole's_images_already_included_eV": 0.0}}, {"line": "N 1s", "atom": "N2", "which_is": "N in SiH2(NHtBu)2, bonded to H, C and Si, and to Ta of the surface", "atoms_like_it_with_itself": 2, "bond_lengths_ang": {"H": [1.02], "C": [1.51], "Si": [1.8], "surface Ta": [2.44]}, "height_over_the_clean_face's_outermost_heavy_atom_ang": 1.7, "doubt": "With a hole in every cell the work function is under 2 eV, so the species probably draws too many electrons. In one such test, putting the holes twice as far apart cut those by 30%, and the line by 0.11 eV.", "binding_energy_eV": {"r²SCAN": 399.91, "RPBE": 399.84, "PBEsol": 399.86}, "shifts": [{"from": "the substrate's own line", "eV": {"r²SCAN": 1.48, "RPBE": 1.39, "PBEsol": 1.23}, "initial-state_part_in_r²SCAN_eV": 0.12, "final-state_part_in_r²SCAN_eV": 1.36}, {"from": "free SiH2(NHtBu)2's N bonded to H, C and Si", "eV": {"r²SCAN": -0.37, "RPBE": -0.46, "PBEsol": -0.31}, "initial-state_part_in_r²SCAN_eV": 1.96, "final-state_part_in_r²SCAN_eV": -2.33}], "in_r²SCAN": {"bader_charge_without_and_with_the_hole_e": [-1.53, -1.37], "species'_gain_of_bader_electrons_with_the_hole": 0.5, "correction_for_the_hole's_images_already_included_eV": -0.02}}, {"line": "C 1s", "atom": "C3", "which_is": "C in SiH2(NHtBu)2, bonded to N and 3 C", "atoms_like_it_with_itself": 2, "bond_lengths_ang": {"N": [1.51], "C": [1.52, 1.53, 1.53]}, "height_over_the_clean_face's_outermost_heavy_atom_ang": 2.9, "doubt": "With a hole in every cell the work function is under 2 eV, so the species probably draws too many electrons. In one such test, putting the holes twice as far apart cut those by 30%, and the line by 0.11 eV.", "binding_energy_eV": {"r²SCAN": 287.63, "RPBE": 287.55, "PBEsol": 287.53}, "shifts": [{"from": "free SiH2(NHtBu)2's C bonded to N and 3 C", "eV": {"r²SCAN": -0.5, "RPBE": -0.6, "PBEsol": -0.49}, "initial-state_part_in_r²SCAN_eV": 1.2, "final-state_part_in_r²SCAN_eV": -1.7}], "in_r²SCAN": {"bader_charge_without_and_with_the_hole_e": [0.35, -0.7], "species'_gain_of_bader_electrons_with_the_hole": 0.43, "range_of_the_like_atoms'_initial-state_shifts_from_this_one_eV": [0.0, 0.07], "correction_for_the_hole's_images_already_included_eV": -0.07}}, {"line": "C 1s", "atom": "C4", "which_is": "C in SiH2(NHtBu)2, bonded to 3 H and C", "atoms_like_it_with_itself": 6, "bond_lengths_ang": {"H": [1.09, 1.09, 1.09], "C": [1.52]}, "height_over_the_clean_face's_outermost_heavy_atom_ang": 3.2, "doubt": "With a hole in every cell the work function is under 2 eV, so the species probably draws too many electrons. In one such test, putting the holes twice as far apart cut those by 30%, and the line by 0.11 eV.", "binding_energy_eV": {"r²SCAN": 286.29, "RPBE": 286.19, "PBEsol": 286.09}, "shifts": [{"from": "free SiH2(NHtBu)2's C bonded to 3 H and C", "eV": {"r²SCAN": -0.59, "RPBE": -0.75, "PBEsol": -0.6}, "initial-state_part_in_r²SCAN_eV": 1.02, "final-state_part_in_r²SCAN_eV": -1.61}], "in_r²SCAN": {"bader_charge_without_and_with_the_hole_e": [-0.01, -1.11], "species'_gain_of_bader_electrons_with_the_hole": 0.54, "range_of_the_like_atoms'_initial-state_shifts_from_this_one_eV": [-0.11, 0.17], "correction_for_the_hole's_images_already_included_eV": -0.03}}, {"line": "Ta 4f7/2", "atom": "Ta5", "which_is": "surface Ta bonded to 5 N, and to N of the species", "atoms_like_it_with_itself": 2, "bond_lengths_ang": {"N": [2.16, 2.2, 2.22, 2.26, 2.43], "species N": [2.44]}, "height_over_the_clean_face's_outermost_heavy_atom_ang": -0.6, "binding_energy_eV": {"r²SCAN": 23.78, "RPBE": 23.65, "PBEsol": 23.62}, "shifts": [{"from": "the substrate's own line", "eV": {"r²SCAN": -0.24, "RPBE": -0.27, "PBEsol": -0.27}, "initial-state_part_in_r²SCAN_eV": -0.36, "final-state_part_in_r²SCAN_eV": 0.12}], "in_r²SCAN": {"bader_charge_without_and_with_the_hole_e": [1.74, 1.25], "range_of_the_like_atoms'_initial-state_shifts_from_this_one_eV": [0.0, 0.17], "correction_for_the_hole's_images_already_included_eV": 0.0}}, {"line": "N 1s", "atom": "N6", "which_is": "surface N bonded to 5 Ta, and to Si of the species", "atoms_like_it_with_itself": 1, "bond_lengths_ang": {"Ta": [2.25, 2.34, 2.36, 2.38, 2.43], "species Si": [1.73]}, "height_over_the_clean_face's_outermost_heavy_atom_ang": -0.6, "binding_energy_eV": {"r²SCAN": 398.07, "RPBE": 398.1, "PBEsol": 398.29}, "shifts": [{"from": "the substrate's own line", "eV": {"r²SCAN": -0.35, "RPBE": -0.35, "PBEsol": -0.35}, "initial-state_part_in_r²SCAN_eV": -0.69, "final-state_part_in_r²SCAN_eV": 0.34}], "in_r²SCAN": {"bader_charge_without_and_with_the_hole_e": [-2.02, -1.61], "correction_for_the_hole's_images_already_included_eV": 0.0}}, {"line": "Ta 4f7/2", "atom": "Ta7", "which_is": "surface Ta bonded to H and 5 N", "atoms_like_it_with_itself": 2, "bond_lengths_ang": {"H": [2.01], "N": [2.17, 2.18, 2.23, 2.29, 2.38]}, "height_over_the_clean_face's_outermost_heavy_atom_ang": -0.7, "binding_energy_eV": {"r²SCAN": 23.71, "RPBE": 23.58, "PBEsol": 23.55}, "shifts": [{"from": "the substrate's own line", "eV": {"r²SCAN": -0.31, "RPBE": -0.33, "PBEsol": -0.34}, "initial-state_part_in_r²SCAN_eV": -0.44, "final-state_part_in_r²SCAN_eV": 0.13}], "in_r²SCAN": {"bader_charge_without_and_with_the_hole_e": [1.7, 1.2], "range_of_the_like_atoms'_initial-state_shifts_from_this_one_eV": [0.0, 0.21], "correction_for_the_hole's_images_already_included_eV": 0.0}}], "agreement_of_the_functionals": {"shifts_whose_sign_they_agree_on": 8, "shifts_whose_sign_they_disagree_on": 0, "their_mean_span": "0.12 eV, or 21% of the shifts' mean size"}, "clean_face's_top_atoms'_binding_energies_in_r²SCAN_eV": ["N bonded to 5 Ta, 0.0 Å deep: 397.65", "Ta bonded to 5 N, 0.7 Å deep: 23.85", "N bonded to 5 Ta, 0.6 Å deep: 397.33"], "structure": {"about": "In Å, with z along the outward normal. The atoms with lines are numbered, and the rest of the species and the slab's nearest atoms follow.", "cell_ang": [[12.409, 0.0, 0.0], [0.0, 12.409, 0.0], [0.0, 0.0, 20.0]], "atoms": ["Si1 0.00 0.00 0.00", "N2 -1.25 -1.17 0.56", "C3 -1.15 -2.11 1.74", "C4 -0.33 2.52 2.04", "Ta5 -1.71 -1.73 -1.78", "N6 0.01 -0.02 -1.73", "Ta7 -1.68 1.64 -1.83", "H 1.14 -1.19 0.10", "H -1.14 1.16 0.05", "C -2.57 -2.38 2.22", "C -0.48 -3.43 1.38", "C -0.34 -1.44 2.85", "H -2.55 -3.06 3.08", "H -3.05 -1.45 2.55", "H -3.16 -2.83 1.43", "H 0.49 -3.28 0.91", "H -0.35 -4.03 2.28", "H -1.11 -4.01 0.70", "H -0.31 -2.07 3.74", "H -0.78 -0.48 3.13", "H 0.69 -1.28 2.52", "H -2.11 -0.63 0.70", "C 1.80 3.53 1.28", "C 1.12 2.22 1.67", "C 1.85 1.63 2.88", "N 1.23 1.21 0.54", "H 2.81 3.37 0.92", "H 1.21 4.04 0.51", "H 1.83 4.20 2.14", "H -0.87 2.99 1.21", "H -0.88 1.62 2.34", "H -0.33 3.21 2.88", "H 2.90 1.44 2.63", "H 1.39 0.70 3.20", "H 1.83 2.34 3.71", "H 2.11 0.71 0.68", "Ta 1.72 -1.61 -1.84", "N -3.15 -3.20 -1.10", "N -3.10 3.12 -1.10", "N -1.51 1.71 -4.00", "N -1.50 -1.74 -3.97", "N -3.13 -0.03 -1.57", "Ta -0.16 -0.02 -3.97", "N 0.05 -3.15 -1.74", "N 0.04 3.14 -1.70", "Ta 1.68 1.64 -1.84", "N 3.10 0.01 -1.43", "N 3.22 3.11 -1.54", "Ta 1.70 4.74 -1.87", "Ta -1.66 -4.60 -1.87", "Ta -4.52 -1.70 -1.84", "Ta -4.50 1.65 -1.84", "Ta -2.90 -0.02 -3.85", "Ta -1.66 4.53 -1.86", "Ta -3.16 -3.13 -3.86", "Ta -3.17 3.09 -3.87", "N 1.58 -1.36 -3.98", "N 1.60 1.33 -4.00", "Ta 0.23 3.03 -3.91", "Ta 0.23 -3.08 -3.92"]}, "run_times": ["the ground state of a slab in VASP, in PBEsol and then RPBE and then r²SCAN (129 atoms): 2,643 s on 16 vCPUs (AMD EPYC).", "a core hole of a slab in VASP, in PBEsol and then RPBE and then r²SCAN, 7 runs (129 atoms): 1,747 to 9,168 s each on 16 vCPUs (AMD EPYC, Intel Xeon)."]}